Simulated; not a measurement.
{"formula": "Cs2TiF6", "space_group": "Fm-3m", "property": "relaxed structure and formation energy", "method": {"name": "r²SCAN", "program": "dft", "known_error": "On oxides and halides in our tests, it missed measured formation enthalpies by 0.07 eV per atom and volumes by 1% on average. Its competing phases and elements may have used one too. Put on one zero, their energies agreed within 0.13 meV per atom in nine of ten, but about one magnetic run in fifty ended in another state."}, "notes": ["A learned potential took the relaxation's first steps, and DFT finished it. No distortion of lower symmetry was looked for, except any that an order of spins or orbitals brings, so the crystal may be unstable against one.", "The hull is built from a list of measured and predicted phases of these elements, in the same method. Most of those were relaxed by a learned potential and then loosely by DFT, which in a few left the potential's cell as it was.", "In our tests the cohesive energies of 22 transition metals missed by 0.4 eV per atom on average, and a compound carries its elements' errors in proportion.", "The formation energy is relative to bcc Cs, ω-Ti (lower in r²SCAN than its usual form) and F₂ molecules.", "The gap of a halide in r²SCAN is typically 25 to 35% too narrow, by our tests."], "values": {"formation_energy_eV_per_atom": -3.543, "energy_above_hull_meV_per_atom": 7, "cohesive_energy_eV_per_atom": 4.8, "band_gap_eV": 5.68, "gap_is_direct": true, "least_direct_gap_eV": 5.68, "density_g_per_cm3": 3.85, "volume_Å3_per_atom": 20.48, "magnetic_order": "none", "dimensions_of_bonding": 3, "is_polar": false, "nearest_neighbours_Å": {"Ti–F": 1.87, "Cs–F": 3.22}, "neighbours": {"Cs": "12 F at 3.22 Å [distorted CsF₁₂ cuboctahedron]", "Ti": "6 F at 1.87 Å [TiF₆ octahedron]", "F": "1 Ti at 1.87 Å and 4 Cs at 3.22 Å"}, "shortest_distances_of_other_pairs_Å": {"Cs–Ti": 3.91}, "lowest_mixture_of_other_formulas": [{"formula": "Cs3TiF7", "space_group": "P4/mbm", "share_of_atoms": 0.611, "formation_energy_eV_per_atom": -3.428, "structure_is_from": "the Materials Project"}, {"formula": "CsTiF5", "space_group": "Pmc2_1", "share_of_atoms": 0.389, "formation_energy_eV_per_atom": -3.617, "structure_is_by_analogy": true}], "energy_above_that_mixture_meV_per_atom": -42}, "measured": ["Measured on Cs2TiF6 (P-3m1): density 4.1 g/cm³.", "Measured on Cs2TiF6 (P-3m1): volume 18.59 Å³/atom (295 K, diffraction)."], "structure": {"cell": {"a": 9.034}, "sites": [["Cs", "8c", 0.25, 0.25, 0.25], ["Ti", "4a", 0, 0, 0], ["F", "24e", 0.2074, 0, 0]], "relaxed_in": "r²SCAN", "before_relaxation": {"source": "a calculated one from the Materials Cloud three-dimensional crystals database, as copied in the data set Massive Atomic Diversity", "space_group": "Fm-3m", "cell": {"a": 8.982}, "sites": [["Cs", "8c", 0.25, 0.25, 0.25], ["Ti", "4a", 0, 0, 0], ["F", "24e", 0.2086, 0, 0]]}}, "notes_on_the_results": {"notes": ["The crystal lies 7 meV per atom above another structure of this formula, a measured one (COD 1567265) in space group P-3m1. That structure has a formation energy of −3.550 eV per atom and 18.6 Å³ per atom, and is listed with 9 atoms in its primitive cell. On its own mesh of k-points, that structure's gap is 5.6 eV in r²SCAN.", "No moments survive from a start with parallel spins.", "The band gap is direct, at X. The valence bands are as high at Γ, to within 0.01 eV."]}, "run_times": {"relaxation_and_ground_state": ["r²SCAN single point, 2 runs (9 atoms): 7 s (4×4×4 k-mesh, spin-polarised) and 7 s (6×6×6 k-mesh) on 4 vCPUs (AMD EPYC).", "r²SCAN relaxation (9 atoms, 4×4×4 k-mesh, 5 steps): 9 s on 4 vCPUs (AMD EPYC).", "r²SCAN single point with band energies, 2 runs (9 atoms, 4×4×4 k-mesh): 6 s (bands at 12 k-points) and 8 s (bands at 32 k-points) on 4 vCPUs (AMD EPYC).", "Together these used 2.5 vCPU-minutes."]}}